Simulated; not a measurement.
{"formula": "Dy2Be2GeO7", "space_group": "P-42_1m", "property": "lattice thermal conductivity", "of": {"temperature_K": 300}, "method": {"name": "the phonons' Boltzmann equation with three-phonon, four-phonon and isotope scattering, and wave-like tunnelling between branches, on forces from r²SCAN", "program": "Our DFT code, phono3py 4.13 and FourPhonon 1.3, with our own scripts for the force constants", "known_error": "In our test of r²SCAN near 300 K on 44 crystals that are bonded in three dimensions, it lay typically 13% above single crystals' measured values and 50% above polycrystals', and one in ten was off by a factor of 2."}, "notes": ["The conductivity is a mean over directions, for the perfect lattice as it is at 0 K, whether or not that survives to this temperature.", "The force constants were fitted to the forces in 58 randomly displaced supercells, with Born charges found by perturbation theory in our DFT code with r²SCAN.", "The strongest bonds set the cubic forces' share, which says little of a loosely held atom.", "The carriers' medians are weighted by the heat that each mode carries, and that of the free path needn't be the product of the other two. These medians follow whichever modes still carry the heat, so more scattering can raise them.", "Branches are counted from the lowest at each wavevector.", "The phonons' mesh has 225 wavevectors, and a listed mode's share of the heat is that of all its equivalent wavevectors together. The modes nearest Γ also stand for the longer waves that the mesh misses, so their shares, and those of the lowest frequencies, depend on the mesh.", "Tunnelling between branches is in the conductivity, and is left out of the shares of the heat and of the medians.", "The 4f levels of Dy, which scatter phonons and hold heat in a real crystal, are left out.", "An element's sites are numbered in the order in which the structure lists them.", "Wavevectors q are in the reciprocal axes of the conventional cell.", "Our tests of these vibrations against measurement had no crystal with a partly filled 4f shell in the core.", "The remaining notes are on the crystal's structure and ground state.", "Dy is calculated as trivalent, with its 4f electrons held in the core, so their moment and levels are left out. Its PAW file is pslibrary's, regenerated with an added f projector that was set by agreement with VASP.", "The gap in r²SCAN is usually too narrow, but the 4f levels that are left out, above all Pr's and Tb's, can really lie inside a wide gap, and make the real one narrower still."], "values": {"conductivity_W_per_m_K": 5.3, "conductivity_by_axis_W_per_m_K": {"a": 4.9, "b": 4.9, "c": 6.2}, "isotopically_pure_conductivity_W_per_m_K": 5.4, "conductivity_in_100_nm_grains_W_per_m_K": 3.0, "conductivity_by_axis_within_one_100_nm_grain_W_per_m_K": {"a": 3.1, "b": 3.1, "c": 3.0}, "frequency_below_which_heat_is_carried_in_100_nm_grains_cm-1": {"50%": 68, "90%": 301}, "percent_of_heat_by_the_lowest_three_branches_in_100_nm_grains": 68, "lattice_thermal_diffusivity_mm2_per_s": 2.0, "isochoric_heat_capacity_MJ_per_m3_K": 2.61, "heat_carriers": {"median_free_path_nm": 86, "median_speed_km_per_s": 3.3, "median_lifetime_ps": 22, "percent_of_heat_capacity_that_carries_half_the_heat": 0.34}, "frequency_below_which_heat_is_carried_cm-1": {"50%": 51, "90%": 142}, "percent_of_heat_by_frequency_cm-1": {"0 to 50": 38, "50 to 100": 47, "100 to 150": 5, "150 to 200": 2, "200 to 250": 2, "250 to 300": 1, "300 to 350": 1, "over 350": 4}, "percent_of_heat_by_branch": {"1": 20, "2": 37, "3": 25, "4": 2, "5": 0, "6": 1, "7 to 72": 15}, "modes_that_carry_the_most_heat": [{"branch": 3, "at": "q = (0, 0, 1/9)", "equivalent_wavevectors": 2, "frequency_cm-1": 51, "speed_km_per_s": 6.3, "lifetime_ps": 74, "percent_of_heat": 13.6}, {"branch": 2, "at": "q = (1/5, 0, 1/9)", "equivalent_wavevectors": 8, "frequency_cm-1": 44, "speed_km_per_s": 3.5, "lifetime_ps": 55, "percent_of_heat": 11.9}, {"branch": 2, "at": "q = (1/5, 0, 0)", "equivalent_wavevectors": 4, "frequency_cm-1": 35, "speed_km_per_s": 3.7, "lifetime_ps": 51, "percent_of_heat": 8.0}, {"branch": 3, "at": "q = (1/5, 0, 0)", "equivalent_wavevectors": 4, "frequency_cm-1": 58, "speed_km_per_s": 5.6, "lifetime_ps": 19, "percent_of_heat": 6.7}, {"branch": 1, "at": "q = (1/5, 0, 1/9)", "equivalent_wavevectors": 8, "frequency_cm-1": 43, "speed_km_per_s": 3.4, "lifetime_ps": 25, "percent_of_heat": 5.3}, {"branch": 2, "at": "q = (1/5, 1/5, 1/9)", "equivalent_wavevectors": 8, "frequency_cm-1": 54, "speed_km_per_s": 3.3, "lifetime_ps": 27, "percent_of_heat": 5.0}, {"branch": 1, "at": "q = (1/5, 0, 0)", "equivalent_wavevectors": 4, "frequency_cm-1": 30, "speed_km_per_s": 3.2, "lifetime_ps": 26, "percent_of_heat": 3.1}, {"branch": 3, "at": "q = (1/5, 0, 1/9)", "equivalent_wavevectors": 8, "frequency_cm-1": 70, "speed_km_per_s": 4.5, "lifetime_ps": 6.8, "percent_of_heat": 2.4}], "heat_capacity_weighted_anharmonic_linewidth_percent_of_frequency": 2.2, "cubic_forces_at_classical_thermal_displacements_percent_of_harmonic": 15, "four_phonon_percent_of_heat_carrying_phonons_scattering": 9, "tunnelling_percent_of_conductivity": 8}, "structure": {"cell": {"a": 7.382, "c": 4.777}, "sites": [["Dy", "4e", 0.1582, 0.6582, 0.4945], ["Be", "4e", 0.3648, 0.8648, 0.0479], ["Ge", "2a", 0, 0, 0], ["O", "2c", 0, 0.5, 0.8145], ["O", "4e", 0.3578, 0.8578, 0.7177], ["O", "8f", 0.0811, 0.1712, 0.7832]], "relaxed_in": "r²SCAN", "starting_structure": "a measured one from the Crystallography Open Database"}, "ground_state": {"method": "r²SCAN", "program": "our DFT code", "energy_above_hull_meV_per_atom": 0, "magnetic_order_without_4f_moments": "none"}, "notes_on_the_results": {"notes": ["The conductivity would be 9% higher without four-phonon scattering, and unchanged in the relaxation-time approximation.", "Our own correction for the longest sound waves, which phono3py's mesh samples poorly, gives 22% of the conductivity.", "The grains' walls are taken to scatter every phonon. The conductivity in grains includes 0.45 W/(m K) of tunnelling, which was calculated again with the walls' scattering added to the modes' widths. The values by axis within one grain include tunnelling.", "Tunnelling isn't calculated again for the mean values without four-phonon scattering and with one isotope of each element, but is held at 0.45 W/(m K).", "By the fitted force constants, the lowest optical mode at Γ is 89 cm⁻¹, moving the atoms mostly along c, with 83% of its kinetic energy on Dy and 12% on O; and the lowest mode of the waves that double the cell, at X, is 67 cm⁻¹, moving the atoms mostly along c, with 70% of its kinetic energy on Dy, 17% on O (10% on O3) and 10% on Ge. A mode can be low because its atoms are heavy, so these shares needn't show which atom is held most loosely.", "A separate calculation of its harmonic spectrum, by frozen waves, found no imaginary mode at its own wavevectors."]}, "run_times": {"this_property": ["Drawing of randomly displaced supercells: 3 s on 4 vCPUs (Intel Xeon).", "Our DFT code, r²SCAN single point, 60 runs: from 9 s (96 atoms, 4 k-points) to 25 s (120 atoms, 2×2×2 k-mesh) on 16 vCPUs (AMD EPYC), summing to 15 min.", "Our DFT code, r²SCAN single point, 2 runs (72 atoms, 4 k-points): 18 s each on 4 vCPUs (AMD EPYC).", "Our DFT code, r²SCAN DFPT permittivity and Born charges with their ground state (24 atoms, 45 k-points, 96-point k-mesh for the field's response in a reduced basis): 92 s on 16 vCPUs (AMD EPYC).", "phono3py and FourPhonon, phonon Boltzmann transport with three-phonon scattering and randomly sampled four-phonon processes, after a fit of force constants to given forces (24 atoms, 225 three-phonon q-points): 3.8 min on 16 vCPUs (AMD EPYC).", "Together these used 5.4 vCPU-hours."]}}